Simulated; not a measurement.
{"formula": "K3Np3HfS8", "space_group": "R-3m", "property": "effective masses", "method": {"name": "r²SCAN+rVV10 without spin–orbit coupling or phonons, as the bare bands' conductivity masses, averaged over each edge's carriers at 300 K", "program": "The DFT code and BoltzTraP2 26.3.1", "known_error": "We have no test on magnets or on f bands, whose masses depend strongly on the functional."}, "notes": ["A carrier's mass is the harmonic mean over directions.", "The distance to the next band is the least at one k-point, among the states within 0.1 eV of the edge.", "A density-of-states mass is that of one band with both spins which would hold as many carriers.", "Spin–orbit coupling splits a degenerate valence top, and can make the holes' density-of-states mass lighter.", "The moments are held in their order, which a real crystal may have lost at 300 K. Another order, even of nearly the same energy, can halve or double a heavy mass.", "In reality an actinide's 5f bands are much changed by spin–orbit coupling and by correlation, which are left out, so the figures for any edge that is made of them are only a rough guide.", "The remaining notes are on the crystal's structure and ground state.", "A partly filled 5f shell has several states in r²SCAN, and a calculation can end in one that is up to 0.1 eV per atom above the lowest, with another gap and another ranking of the magnetic orders.", "The ground state's moments on neptunium are the spins alone, without the orbital moments that spin–orbit coupling brings. The real moments on neptunium, and their order, may be quite different, or they may vanish.", "r²SCAN puts the filled 5f levels of neptunium too high and the empty ones too low, so the real gap may be much wider than r²SCAN's.", "With spin–orbit coupling a gap in r²SCAN+rVV10 is usually too narrow, so it needn't be nearer the real one than the gap without.", "r²SCAN+rVV10 can choose the wrong magnetic order, or give one to a crystal that really has none."], "caution": "Some of these results are doubtful; see the notes after them.", "structure": {"cell": {"a": 8.072, "c": 22.042}, "sites": [["K", "9d", 0.5, 0, 0.5], ["Np", "9e", 0.5, 0, 0], ["Hf", "3a", 0, 0, 0], ["S", "6c", 0, 0, 0.2641], ["S", "18h", 0.1539, 0.8461, 0.065]], "relaxed_in": "r²SCAN+rVV10", "starting_structure": "a calculated one from the Alexandria database"}, "values": {"electron_mass_mₑ": 0.41, "electron_masses_by_direction_mₑ": {"in the ab plane": 0.3, "along c": 1.6}, "electron_density_of_states_mass_mₑ": 0.3, "effective_density_of_conduction_states_at_300_K_per_cm3": 4e+18, "conduction_bottom_at": "Γ", "distance_to_the_next_conduction_band_of_its_spin_eV": 0.31, "distance_to_the_conduction_bottom_of_the_other_spin_eV": 0.42, "hole_mass_mₑ": 1.1, "hole_masses_by_direction_mₑ": {"in the ab plane": 0.77, "along c": 26}, "hole_density_of_states_mass_mₑ": 1.7, "effective_density_of_valence_states_at_300_K_per_cm3": 5.7e+19, "valence_top_at": "Γ", "distance_to_the_next_valence_band_of_its_spin_eV": 0.0, "distance_to_the_valence_top_of_the_other_spin_eV": 2.16}, "ground_state": {"method": "r²SCAN+rVV10", "program": "dft", "energy_above_hull_meV_per_atom": 9, "magnetic_order": "ferromagnetic", "kind_of_order_is_decided_in_this_method": false}, "notes_on_the_results": {"notes": ["Spin–orbit coupling, which is left out, takes much of r²SCAN+rVV10's gap, so the real masses may be far from these, and even several times lighter.", "Two bands of one spin meet at the valence top, to within 5 meV.", "The gap of these bands, 0.27 eV, is well under HSE06's, 1.03, so a light band's mass is probably too light.", "The remaining notes are on the crystal's structure and ground state.", "The magnetic order is undecided, since the lowest states are too close to rank with confidence."]}, "run_times": {"this_property": ["r²SCAN+rVV10 single point with band energies, 6 runs (15 atoms, 128 k-points, spin-polarised): from 2.4 min (bands at 19 k-points) to 7.3 min (bands at 49 k-points) on 16 vCPUs, summing to 28 min.", "BoltzTraP2, band interpolation and Boltzmann transport (15 atoms, 9 bands, 406 irreducible k-points): 14 s on 4 vCPUs (AMD EPYC).", "Together these used 7.5 vCPU-hours."]}}